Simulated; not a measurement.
{"formula": "Li3MnTi2S6", "space_group": "C2/m", "property": "magnetic ground state among collinear orders", "method": {"name": "r²SCAN", "program": "dft", "known_error": "On insulators without a U in our tests, it told rightly whether a magnet has a net moment or is an antiferromagnet in 124 of 135, missed measured ordered moments by 0.4 μB on average, and gave an order to 9 of 22 that really have none. Its competing phases and elements may have used any of our builds. Put on one zero, their energies agreed within 0.13 meV per atom in nine of ten, but about one magnetic run in fifty ended in another state."}, "notes": ["The moments are spins alone, and a site's is that within a sphere whose radius is about 0.4 of its atom's shortest bond.", "A label such as S1 counts that element's sites, in the structure's order."], "caution": "Some of these results are doubtful; see the notes after them.", "values": {"magnetic_order": "antiferromagnetic", "kind_of_order_is_decided_in_this_method": true, "net_moment_μB_per_formula_unit": 0.0, "site_moments_μB": {"Mn": [4.26, -4.26], "Ti": [0.34, -0.34], "S1": [0.04, -0.04], "S2": [0.04, -0.04]}, "list_of_orders": [{"order": "the ground state's order (spins opposed in none of the Mn–Mn pairs at 6.16 Å, none at 6.19 Å and all at 6.37 Å)", "energy_meV_per_magnetic_atom": -5.7}, {"order": "parallel spins on Mn with Ti opposed", "energy_meV_per_magnetic_atom": 0}, {"order": "spins opposed in half of the Mn–Mn pairs at 6.16 Å, none at 6.19 Å and all at 6.37 Å", "energy_meV_per_magnetic_atom": 8.7}, {"order": "parallel spins", "energy_meV_per_magnetic_atom": 13.4}, {"order": "spins opposed in all of the Mn–Mn pairs at 6.16 Å, none at 6.19 Å and all at 6.37 Å", "energy_meV_per_magnetic_atom": 26}]}, "structure": {"cell": {"a": 6.19, "b": 10.656, "c": 6.373, "beta": 108.6}, "sites": [["Li", "2a", 0, 0, 0], ["Li", "4g", 0, 0.3287, 0], ["Mn", "2d", 0, 0.5, 0.5], ["Ti", "4h", 0, 0.156, 0.5], ["S", "4i", 0.2384, 0, 0.7441], ["S", "8j", 0.2502, 0.3283, 0.7291]], "relaxed_in": "r²SCAN", "starting_structure": "a calculated one from the Alexandria database"}, "ground_state": {"method": "r²SCAN", "program": "dft", "energy_above_hull_meV_per_atom": 9}, "notes_on_the_results": {"notes": ["By their coarse meshes of k-points, the list's energies can be several meV off.", "Spins are parallel out to 6.19 Å, and opposed in all of the Mn–Mn pairs at 6.37 Å and in all at 7.33 Å. The spins form alternating (001) layers, 6.0 Å apart.", "This is the lowest state found from eight collinear starts. The list's distances and energies, per Mn, are from rougher runs with fewer k-points, on the structure relaxed from parallel spins. With the full k-points, and relaxed only where that promised a gain, this state lies 5.7 meV per Mn below the state whose large Mn spins are parallel. Relaxing this order promised next to no gain, so its structure is the one to which the parallel start relaxed. The list leaves out further states, from +31 up.", "Calculated moments can open a gap as narrow as this crystal's in one that is really a metal, as r²SCAN's do in TaSe₂, though a real gap may also be wider."]}}